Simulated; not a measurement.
{"subject": "Segregation of Ag to the coincidence interface of Cu(111) with Ru(0001)", "series": ["Guests at the coincidence interface of Cu(111) with Ru(0001), in which the guest changes", "Ag at the interfaces of Cu (fcc), in which the other material or the faces that meet changes"], "method": "Plane-wave PAW r²SCAN, at a cutoff of 450 eV, with no spin–orbit coupling, zero-point energy or entropy. The periodic cell has 139 sites and one guest for every 0.72 nm² of the interface, 9.1 Å from its images. Its size is fixed, and its second interface, whose atoms are held, is 14.7 Å away across the Cu. The learned potential PET-MAD proposed forms at the interface from 25 starts. r²SCAN relaxed 8 of those forms, mostly the likeliest to be lowest. The perfect crystal, in a cell of 108 sites, was searched likewise. The starts had the guest both on sites and in holes, and an atom that it replaces goes to the perfect crystal. A guest beside a vacancy wasn't tried, and a large one may lie lower there. Nor was it tried on the sites of the Ru or inside that, where it may lie lower. Relaxations ran to 0.015 eV/Å, looser than the program's default, on 6 k-points with a Gaussian smearing of 0.25 eV. Each energy is a single point on 35 k-points, at a smearing of 0.15 eV, with a search for lower electronic states, extrapolated to no smearing. In those the program solves a few k-points and interpolates to the rest, which isn't its default, and the search's trials take a coarser mesh. The other cells' meshes are about as dense. The other methods are such single points on r²SCAN's lowest structures, scaled to their own volume of Cu: PBEsol (360 eV, lengths × 0.9964) and RPBE (360 eV, lengths × 1.0269). Neighbours are an element's atoms up to 1.25 times as far as its nearest. A segregation energy is a form's energy less that of the guest's lowest form in the perfect crystal, so a negative one means that the interface binds it. Whether the guest would dissolve or precipitate isn't tested.", "known_errors": "In our tests on 6 cases at interfaces, twice the area moved the lowest segregation energy by 0.04 eV on average (8% of the mean size, and at most 0.11 eV), and the change in the work of separation by 0.07 eV on average (8% of the mean size, and at most 0.18 eV). Harder searches on other potentials found a form over 0.05 eV lower, in the bulk or at the interface, in none of 20 random cases, and on the faces in 4 of 20. None of those tests had a compound wire or SiO2. ", "lab_check": "Too few measurements could be compared to pass or fail our segregation energies at interfaces. Against the only one, a loosely measured enthalpy at Al's interface with Al₂O₃, r²SCAN bound the guest too weakly, by 57% of the measured size.", "clean_interface": {"method": "r²SCAN", "surface_cells_of_wire_and_partner": [13, 12], "angle_between_their_shortest_lattice_vectors_deg": 16.1, "wire_strain_percent": 0, "partner_principal_strains_percent": [-2.7, -2.7], "wire_thickness_A": 14.7, "partner_thickness_A": 8.7, "wire_atoms_in_a_full_layer": 13, "wire_atoms_added_at_the_interface": 0, "wires_outer_layers": [{"atoms": 13, "spacing_from_the_partners_first_layer_A": 2.29}], "pairs_across_the_interface": {"Cu-Ru": {"shortest_A": 2.47, "within_3.34_A": {"pairs_per_nm2": 58.4, "mean_A": 2.85}}}, "work_of_separation_J_m2": 3.27, "work_of_parting_one_layer_within_the_wire_J_m2": 3.22, "found_by": "learned potentials' searches over translations and the number of the wire's atoms, with the lowest forms relaxed in r²SCAN. The orientation and termination were chosen, and the interface was kept sharp."}, "in_the_perfect_crystal": [{"form": "in place of Cu", "r²SCAN": {"site_without_the_guest": {"neighbours": "12 Cu at a mean 2.53 Å", "Voronoi_volume_A3": 11.4}, "guest_to_neighbours_A": {"Cu": [2.59, 2.59, 2.59, 2.59, 2.59, 2.59, 2.59, 2.59, 2.59, 2.59, 2.59, 2.59]}, "guest_Voronoi_volume_A3": 12.3, "largest_move_of_the_host_A": 0.06, "guest_Bader_charge_e": -0.17}}], "at_the_interface": [{"form": "in place of Cu, 3.2 Å from the plane", "such_places_per_nm2": 4.17, "r²SCAN": {"site_without_the_guest": {"neighbours": "12 Cu at a mean 2.54 Å", "Voronoi_volume_A3": 11.5}, "guest_to_neighbours_A": {"Cu": [2.56, 2.57, 2.58, 2.58, 2.59, 2.6, 2.6, 2.61, 2.62, 2.62, 2.62, 2.62]}, "guest_Voronoi_volume_A3": 12.4, "largest_move_of_the_host_A": 0.1, "guest_Bader_charge_e": -0.17, "segregation_energy_eV": -0.03}}, {"form": "in place of Cu, 3.2 Å from the plane", "such_places_per_nm2": 4.17, "r²SCAN": {"site_without_the_guest": {"neighbours": "12 Cu at a mean 2.53 Å", "Voronoi_volume_A3": 11.4}, "guest_to_neighbours_A": {"Cu": [2.55, 2.57, 2.58, 2.58, 2.58, 2.59, 2.6, 2.61, 2.61, 2.62, 2.62, 2.63]}, "guest_Voronoi_volume_A3": 12.3, "largest_move_of_the_host_A": 0.16, "guest_Bader_charge_e": -0.17, "segregation_energy_eV": 0.0}}, {"form": "in place of Cu, 3.2 Å from the plane", "such_places_per_nm2": 4.17, "r²SCAN": {"site_without_the_guest": {"neighbours": "12 Cu at a mean 2.53 Å", "Voronoi_volume_A3": 11.4}, "guest_to_neighbours_A": {"Cu": [2.57, 2.57, 2.57, 2.57, 2.58, 2.59, 2.59, 2.6, 2.6, 2.6, 2.61, 2.64]}, "guest_Voronoi_volume_A3": 12.3, "largest_move_of_the_host_A": 0.1, "guest_Bader_charge_e": -0.18, "segregation_energy_eV": 0.0}}, {"form": "in place of Cu, 1.2 Å from the plane (the roomiest site)", "such_places_per_nm2": 4.17, "r²SCAN": {"site_without_the_guest": {"neighbours": "9 Cu at a mean 2.52 Å and 1 Ru at a mean 2.47 Å", "Voronoi_volume_A3": 12.2}, "guest_to_neighbours_A": {"Cu": [2.53, 2.54, 2.57, 2.57, 2.58, 2.6, 2.6, 2.64, 2.65], "Ru": [2.57, 3.2]}, "guest_Voronoi_volume_A3": 13.3, "largest_move_of_the_host_A": 0.12, "guest_Bader_charge_e": -0.13, "segregation_energy_eV": 0.02}}, {"form": "in place of Cu, 3.2 Å from the plane", "such_places_per_nm2": 4.17, "r²SCAN": {"site_without_the_guest": {"neighbours": "12 Cu at a mean 2.53 Å", "Voronoi_volume_A3": 11.4}, "guest_to_neighbours_A": {"Cu": [2.52, 2.56, 2.56, 2.58, 2.58, 2.58, 2.59, 2.6, 2.61, 2.62, 2.63, 2.65]}, "guest_Voronoi_volume_A3": 12.3, "largest_move_of_the_host_A": 0.08, "guest_Bader_charge_e": -0.17, "segregation_energy_eV": 0.02}}, {"form": "in place of Cu, 1.1 Å from the plane", "such_places_per_nm2": 4.17, "r²SCAN": {"site_without_the_guest": {"neighbours": "9 Cu at a mean 2.54 Å and 3 Ru at a mean 2.73 Å", "Voronoi_volume_A3": 12.2}, "guest_to_neighbours_A": {"Cu": [2.49, 2.56, 2.58, 2.59, 2.6, 2.61, 2.63, 2.64, 2.64], "Ru": [2.67, 2.83, 2.94]}, "guest_Voronoi_volume_A3": 13.1, "largest_move_of_the_host_A": 0.09, "guest_Bader_charge_e": -0.16, "segregation_energy_eV": 0.04}}, {"form": "in place of Cu, 3.3 Å from the plane (the tightest site)", "such_places_per_nm2": 1.39, "r²SCAN": {"site_without_the_guest": {"neighbours": "12 Cu at a mean 2.52 Å", "Voronoi_volume_A3": 11.3}, "guest_to_neighbours_A": {"Cu": [2.56, 2.56, 2.57, 2.57, 2.58, 2.58, 2.58, 2.59, 2.59, 2.61, 2.61, 2.61]}, "guest_Voronoi_volume_A3": 12.2, "largest_move_of_the_host_A": 0.11, "guest_Bader_charge_e": -0.17, "segregation_energy_eV": 0.05}}], "lowest_form": {"segregation_energy_eV": {"r²SCAN": -0.03, "PBEsol": -0.03, "RPBE": -0.09}, "agreement": "In RPBE the interface binds the guest. In r²SCAN and PBEsol the value is within 0.05 eV of zero. They span 0.06 eV, or 67% of the largest."}, "cohesion": {"method": "The cell is parted between its two materials by 13 Å of vacuum, with a dipole correction, and relaxed. The change in the work of separation is the guest's energy on the faces less that in its lowest form at the interface (Rice and Wang's measure), so a positive one strengthens it and a negative one embrittles it. This is ideal brittle parting, with no plasticity, and it matters only as far as the guest gathers there. r²SCAN relaxed 4 of the potential's forms on the faces. The two materials stay joined at the cell's second interface.", "lab_check": "This sort missed its lab check, of the sign of a guest's effect on adhesion. With the guest in the lowest form that counted on either face, r²SCAN (in some cases r²SCAN+rVV10) had the right sign in 12 of 13 cases where it lowers a measured adhesion, and in 6 of 11 where it raises one (3 of 11 before we found values on oxides' faces unsound, and stopped counting them). With the guest kept on the wire's face those were 9 of 13 and 9 of 11. Most of the measurements are loose, and a bare face can be far more reactive than a real one.", "doubts": ["Some of these results are doubtful; see the notes after them."], "with_the_guest_on_the_face_of_the_wire": {"form": "in place of Cu, 0.3 Å beyond the outermost plane of the face of Cu", "r²SCAN": {"site_without_the_guest": {"neighbours": "9 Cu at a mean 2.52 Å"}, "guest_off_that_site_A": 0.31, "guest_to_neighbours_A": {"Cu": [2.6, 2.6, 2.61, 2.61, 2.61, 2.61, 2.75, 2.75, 2.75]}, "largest_move_of_the_host_A": 0.09, "guest_Bader_charge_e": -0.13, "change_in_work_function_eV": -0.01, "segregation_energy_eV": -0.58}, "change_in_work_of_separation_eV_per_guest": {"r²SCAN": -0.56, "PBEsol": -0.51, "RPBE": -0.42}, "at_this_coverage": {"r²SCAN": {"J_m2": -0.12, "percent_of_the_clean_work": -3.8}}, "agreement": "The methods agree on the sign. In r²SCAN, PBEsol and RPBE it lowers the work of separation of the interface. They span 0.14 eV, or 25% of the largest."}, "with_the_guest_on_the_face_of_the_other_material": {"form": "added, 2.3 Å beyond the outermost plane of the face of Ru", "r²SCAN": {"guest_to_neighbours_A": {"Ru": [2.73, 2.74, 2.74]}, "largest_move_of_the_host_A": 0.03, "guest_Bader_charge_e": 0.06, "change_in_work_function_eV": -0.75, "segregation_energy_eV": -0.3}, "change_in_work_of_separation_eV_per_guest": {"r²SCAN": -0.27, "PBEsol": -0.17, "RPBE": -0.39}, "at_this_coverage": {"r²SCAN": {"J_m2": -0.06, "percent_of_the_clean_work": -1.8}}, "agreement": "The methods agree on the sign. In r²SCAN, PBEsol and RPBE it lowers the work of this parting, which isn't the easiest. They span 0.22 eV, or 56% of the largest."}, "notes_on_the_results": {"doubts": ["The clean Cu parts more easily within itself, so this isn't where the joint would break, and its own atoms may also gain by staying on the other face."]}}, "structure": {"about": "The lowest form at the interface, relaxed in r²SCAN, in Å, from the guest outwards. The interface is normal to z.", "cell": [[8.849, 2.189, 0.0], [-6.32, 6.568, 0.0], [0.0, 0.0, 23.36]], "atoms": "Ag 0.00 0.00 0.00; Cu -1.28 -2.21 -0.08; Cu 2.57 -0.02 -0.07; Cu 1.24 2.26 -0.02; Cu -1.33 2.21 -0.01; Cu 1.30 -2.25 -0.02; Cu -1.41 -0.62 2.09; Cu -0.04 1.49 2.14; Cu 1.26 0.75 -2.15; Cu -0.01 -1.49 -2.15; Cu -2.62 0.00 -0.05; Cu 1.33 -0.82 2.10; Cu -1.31 0.73 -2.15; Cu 2.42 1.35 2.01; Cu -0.01 -2.84 2.07; Cu -0.05 2.90 -2.10; Cu 2.50 -1.46 -2.11; Cu -2.54 -1.46 -2.14; Cu -2.62 1.48 2.05; Cu -2.50 -2.80 1.94; Cu -1.16 3.67 2.04; Cu 2.48 2.93 -2.12; Cu 3.78 -2.23 -0.07; Cu 3.77 0.73 -2.14; Cu 1.23 -3.66 -2.10; Cu 3.86 -0.83 1.93; Cu -3.84 2.16 -0.03; Cu -2.57 2.90 -2.11; Cu 1.24 -0.73 -4.19; Cu -1.30 -3.66 -2.12; Cu 1.28 3.71 2.06; Cu -0.04 1.45 -4.19; Cu -3.83 0.72 -2.12; Cu 2.57 -2.98 2.08; Cu -1.29 -0.74 -4.19; Ru 1.01 0.37 4.32; Cu -3.98 -0.74 1.94; Ru -0.87 -1.53 4.34; Ru -1.49 1.05 4.32; Cu 5.04 0.00 -0.11; Cu 2.50 1.46 -4.20; Cu -0.04 -2.94 -4.18; Cu -2.57 1.45 -4.19; Ru 1.62 -2.21 4.34; Cu -5.14 0.01 -0.08; Ru 0.37 2.88 4.32; Ru -3.36 -0.76 4.33; Ru 3.51 -0.36 4.33; Cu 5.02 -1.47 -2.13; Ru 2.94 2.19 4.32; Cu 2.49 -2.93 -4.17; Cu 1.21 3.64 -4.18; Cu 3.76 -0.74 -4.19; Cu -1.31 3.63 -4.18; Cu -3.82 -0.74 -4.19; Cu -2.57 -2.93 -4.19; Cu -5.16 1.44 2.07; Ru -0.25 -4.07 4.33; Ru -4.02 1.81 4.33; Cu -0.03 -0.01 -6.26; Ru -0.46 -0.03 6.44; Cu 6.30 -2.18 -0.05; Ru 4.14 -2.94 4.33; Cu 1.22 -2.19 -6.22; Cu -6.35 2.21 -0.03; Cu 2.49 0.01 -6.25; Cu 1.22 2.18 -6.26; Cu -5.10 1.45 -4.17; Cu -1.31 2.17 -6.25; Cu -2.55 -0.02 -6.25; Cu -1.31 -2.21 -6.24; Ru 2.06 -0.76 6.44; Ru 1.44 1.81 6.44; Ru 0.18 -2.59 6.46; Ru -1.10 2.53 6.44; Ru -2.35 -1.86 6.42; Ru -2.99 0.71 6.44; Ru 6.05 -1.16 4.33; Cu 3.74 -2.20 -6.23; Ru 3.96 1.08 6.41; Cu -3.83 2.17 -6.22; Ru 2.69 -3.31 6.46; Cu 5.02 -0.01 -6.25; Ru 4.58 -1.49 6.42; Cu -5.09 -0.01 -6.24; Cu -0.06 -1.49 -8.29; Cu 1.22 0.74 -8.33; Cu -1.29 0.70 -8.33; Ru -5.52 1.44 6.45; Ru 1.02 0.34 8.60; Cu 2.47 -1.42 -8.28; Ru -0.89 -1.48 8.60; Ru -1.52 1.07 8.60; Cu -0.07 2.90 -8.33; Cu -2.57 -1.50 -8.32; Ru 1.65 -2.21 8.62; Ru 0.37 2.90 8.59; Cu 1.22 -3.66 -8.23; Cu 6.26 -2.21 -6.24; Cu -3.78 0.71 -8.28; Cu 2.50 2.90 -8.29; Cu -2.58 2.93 -8.29; Cu 3.77 0.74 -8.32; Cu -1.35 -3.70 -8.27; Cu -6.37 2.17 -6.22; Ru -3.42 -0.76 8.57; Ru 3.55 -0.39 8.58; Ru 2.90 2.16 8.60; Ru -0.26 -4.03 8.61; Ru -4.05 1.79 8.61; Cu 4.98 -1.47 -8.32; Ru 7.12 -2.22 6.44; Ru 4.17 -2.94 8.60; Cu 1.08 -0.75 -10.36; Cu -1.36 -0.80 -10.39; Cu -0.05 1.44 -10.42; Ru 6.06 -1.11 8.57; Cu -0.10 -3.06 -10.27; Ru -0.45 -0.01 10.72; Cu -2.51 1.56 -10.36; Cu 2.55 1.43 -10.39; Cu 2.40 -2.83 -10.27; Ru 2.10 -0.76 10.71; Ru 1.40 1.82 10.72; Ru 0.19 -2.53 10.70; Cu 1.29 3.52 -10.36; Cu 3.69 -0.70 -10.41; Ru -1.10 2.51 10.72; Cu -3.77 -0.73 -10.41; Cu -1.33 3.70 -10.39; Ru -2.36 -1.81 10.70; Ru -3.02 0.69 10.71; Ru 3.93 1.06 10.70; Cu -4.97 1.45 -10.27; Ru 2.72 -3.34 10.70; Ru 4.61 -1.49 10.70; Ru -5.57 1.44 10.70; Cu 6.26 -0.82 -10.41; Ru 7.11 -2.17 10.71"}, "run_times": ["relaxations with the learned potential PET-MAD, which propose the guest's sites, 3 runs (108 to 139 atoms): 110 to 296 s each on 16 vCPUs (AMD EPYC).", "r²SCAN relaxation, 15 runs (108 to 139 atoms): 87 to 557 s each on 8 vCPUs (AMD EPYC, Intel Xeon).", "r²SCAN single point, with a search for lower electronic states, in the DFT code, 9 runs (108 to 139 atoms): 354 to 2,003 s each on 16 vCPUs (AMD EPYC, Intel Xeon).", "r²SCAN single point, with a search for lower electronic states, in the DFT code, 4 runs (108 to 140 atoms): 40 to 107 s each on one H200.", "PBEsol stresses of the perfect crystal, for its lattice, in the DFT code (1 atoms): 4 s on 16 vCPUs (AMD EPYC).", "PBEsol single point, with a search for lower electronic states, in the DFT code, 2 runs (108 atoms): 292 to 319 s each on 8 vCPUs (AMD EPYC).", "RPBE stresses of the perfect crystal, for its lattice, in the DFT code (1 atoms): 5 s on 16 vCPUs (AMD EPYC).", "RPBE single point, with a search for lower electronic states, in the DFT code, 2 runs (108 atoms): 348 to 466 s each on 8 vCPUs (AMD EPYC).", "PBEsol single point, with a search for lower electronic states, in the DFT code, 5 runs (139 to 140 atoms): 22 to 43 s each on one H200.", "PBEsol single point, with a search for lower electronic states, in the DFT code (139 atoms): 26 s on one H100.", "RPBE single point, with a search for lower electronic states, in the DFT code, 6 runs (139 to 140 atoms): 28 to 44 s each on one H200.", "r²SCAN relaxation, 5 runs (139 to 140 atoms): 325 to 615 s each on 16 vCPUs (AMD EPYC, Intel Xeon).", "r²SCAN single point, with a search for lower electronic states, in the DFT code (139 atoms): 81 s on one H100."]}